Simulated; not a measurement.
{"formula": "Cs3BeBr5", "space_group": "I4/mcm", "property": "relaxed structure and formation energy", "method": {"name": "r²SCAN+rVV10", "program": "dft"}, "notes": ["A learned potential took the relaxation's first steps, and DFT finished it. No distortion of lower symmetry was looked for, except any that an order of spins or orbitals brings, so the crystal may be unstable against one.", "The hull is built from a list of measured and predicted phases of these elements, in the same method. Most of those were relaxed by a learned potential and then loosely by DFT, which in a few left the potential's cell as it was.", "A label such as Cs1 counts that element's sites, in the structure's order.", "The formation energy is relative to bcc Cs, hcp Be and solid Br₂.", "Our list of phases has no other structure of this formula, so none was compared.", "The gap of a halide in r²SCAN+rVV10 is typically 25 to 35% too narrow, by our tests."], "structure": {"cell": {"a": 9.483, "c": 14.506}, "sites": [["Cs", "4a", 0, 0, 0.25], ["Cs", "8h", 0.1638, 0.6638, 0], ["Be", "4b", 0, 0.5, 0.25], ["Br", "4c", 0, 0, 0], ["Br", "16l", 0.134, 0.634, 0.337]], "relaxed_in": "r²SCAN+rVV10", "before_relaxation": {"source": "a calculated one from the Alexandria database", "space_group": "I4/mcm", "cell": {"a": 9.876, "c": 14.736}, "sites": [["Cs", "4a", 0, 0, 0.25], ["Cs", "8h", 0.1682, 0.6682, 0], ["Be", "4b", 0, 0.5, 0.25], ["Br", "4c", 0, 0, 0], ["Br", "16l", 0.1287, 0.6287, 0.337]]}}, "values": {"formation_energy_eV_per_atom": -1.82, "energy_above_hull_meV_per_atom": 3, "cohesive_energy_eV_per_atom": 3.33, "band_gap_eV": 5.15, "gap_is_direct": false, "least_direct_gap_eV": 5.22, "density_g_per_cm3": 4.11, "volume_Å3_per_atom": 36.23, "magnetic_order": "none", "dimensions_of_bonding": 3, "is_polar": false, "nearest_neighbours_Å": {"Be–Br": 2.2, "Cs–Br": 3.55}, "neighbours": {"Cs1": "10 Br (2 at 3.63 and 8 at 3.91 Å)", "Cs2": "8 Br (2 at 3.55, 2 at 3.60 and 4 at 3.69 Å)", "Be": "4 Br at 2.20 Å [BeBr₄ tetrahedron]", "Br1": "6 Cs (4 at 3.55 and 2 at 3.63 Å)", "Br2": "1 Be at 2.20 Å and 5 Cs (1 at 3.60, 2 at 3.69 and 2 at 3.91 Å)"}, "lowest_mixture_of_other_formulas": [{"formula": "Cs2BeBr4", "space_group": "Pnma", "share_of_atoms": 0.778, "formation_energy_eV_per_atom": -1.754, "structure_is_by_analogy": true}, {"formula": "CsBr", "space_group": "Pm-3m", "share_of_atoms": 0.222, "formation_energy_eV_per_atom": -2.06, "structure_is_from": "the Materials Project"}], "energy_above_that_mixture_meV_per_atom": 3}, "notes_on_the_results": {"notes": ["The relaxed crystal is itself among the listed phases, one built by analogy with a form of Cs₃ZnBr₅.", "No moments survive from a start with parallel spins.", "The band gap is indirect, from the zone-boundary point k = (0, 0, 1) to Γ. The least direct gap lies at Γ. Here k is in the reciprocal axes of the conventional cell."], "on_the_method": {"known_error": "On compounds with a large volume per atom in our tests, it missed measured formation enthalpies by 0.06 eV per atom and volumes by 1.7% on average. Its competing phases and elements may have used any of our builds. Put on one zero, their energies agreed within 0.13 meV per atom in nine of ten, but about one magnetic run in fifty ended in another state."}}, "run_times": {"relaxation_and_ground_state": ["The learned potential PET-MAD, first guess at the structure, which DFT may not use (18 atoms): 17 s on 4 vCPUs (AMD EPYC).", "r²SCAN+rVV10 single point (18 atoms, 16 k-points, spin-polarised): 21 s on 4 vCPUs (Intel Xeon).", "r²SCAN+rVV10 relaxation, 2 runs (18 atoms): 7 s (16 k-points, 6 steps) and 14 s (75 k-points, 2 steps) on 16 vCPUs.", "r²SCAN+rVV10 single point with band energies, 2 runs (18 atoms, 16 k-points): 5 s (bands at 14 k-points) and 7 s (bands at 26 k-points) on 16 vCPUs (AMD EPYC).", "Together these used 11 vCPU-minutes."]}}